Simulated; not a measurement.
{"material": "HfO2 with Mg on 3.12% of the cation sites and compensating vacancies on 1.56% of the O sites, as a (111) film at +2% biaxial strain", "series": ["Fluorite oxides with 1 Mg on cation sites and 1 anion vacancy, in a cell of 32 formula units, as a (111) film at +2% strain: the host changes", "HfO2 with 1 X on cation sites and 1 anion vacancy, in a cell of 32 formula units, as a (111) film at +2% strain: the element X changes", "HfO2 with 1 Mg on cation sites and 1 anion vacancy, in a cell of 32 formula units, as a (111) film: the strain changes", "HfO2 with n Mg on cation sites and n anion vacancies, in a cell of 32 formula units, as a (111) film at +2% strain: the number n changes"], "method": "Plane-wave PAW DFT in our DFT code, with static nuclei, in a neutral periodic cell of 32 formula units, Hf31MgO63. Structures were searched with the learned potential PET-MAD, which also proposed the steps, and relaxed on r²SCAN+rVV10's forces at the k-point (¼, ¼, ¼). Values in r²SCAN, PBEsol and LDA are each relaxed again in that functional, on its own lattice, and HSE06's are single points on the r²SCAN+rVV10 structures. Energies, gaps and charges are taken on four k-points that include Γ, after a search for lower electronic states, which also tries spin in the main method, and in the others if the gap is narrow. A gap is between the last filled and the first empty level there, a defect's included. The smooth cutoff is centred at 570 eV, or 510 eV in HSE06. The film is a bulk cell with no surfaces, whose plane is held at this strain from the same composition's stress-free polar phase (positive is tensile). It can stretch and shear out of that plane. The polar phase's long axis is a, its polar and spacer layers alternate along b, and its polar axis is c. Space groups are those of the pure oxides. The starting state was tested for a plateau by relaxing its atoms further, towards 0.001 eV/Å, and then its cell if they moved, and any fall of over 0.5 meV per formula unit was kept. The reversed states and any minimum on a route weren't tested so. The cations are in one fixed quasi-random arrangement. Coordinations are Hoppe's effective ones, with their weighted bond lengths. The dopants' and vacancies' sites aren't searched again in the reversed state, so it can differ in energy. Uniform reversal is a climbing elastic band on which the rows of anions along c are held in step, as is the ions' net shift along a and b. The atoms are otherwise free. A barrier is its top over the starting state. That top wasn't tested for a second unstable direction, so a lower way may lie beside it. The polarisation is half the charge that a reversal moves along c, by Berry phases. Those phases, and the images' and the reversed state's energies, are at (¼, ¼, ¼). The steepest slope is the field along c at which the band's own path would run downhill throughout. Nothing is relaxed in a field, so it only estimates the intrinsic coercive field. Real films switch by nuclei and moving walls, at lower fields. The free path holds no atoms, and its barrier depends on the cell's size. It was searched with PET-MAD, on which its way between the saddles rests. The other methods have only the saddle that is highest in the main one.", "known_errors": ["The checks against measurements give mean differences, for r²SCAN+rVV10 unless another method is named. Our marks were set beforehand. A value's is in brackets, and changes between compositions or stresses have to be within 50% of their size, with 80% going the right way.", "The polarisation by the tetragonal route, against spontaneous ones inferred from Y-doped HfO2 films: 12% off on 3 values (mark 20%). This met our marks.", "That polarisation, against √3 times the remanent one of (111) HfO2 films with Ce, Y or Zr: 2.1 times as large on 5 values (mark 20%); the changes are 46% off; 2 of 2 go the right way. This missed our marks. A remanent value counts only the part of a film that is polar and switches.", "The steepest slope of a uniform reversal's energy against its polarisation, on the route where it's least, against the coercive fields along c of (111) HfO2 films with Ce, Y or Zr: 7.7 times as large on 5 values (mark 50%). This missed our marks. Films switch by nuclei and moving walls.", "Barriers have no measured values. Other dopants weren't checked, nor the effects of vacancies or strain.", "VASP's r²SCAN+rVV10 differs by 4% on 22 barriers (of 74 meV per formula unit on average).", "In undoped crystals, on 24 barriers (of 106 meV per formula unit on average), the differences from the RPA are 5% for r²SCAN+rVV10, 7% for r²SCAN, 5% for PBEsol, 9% for LDA and 12% for HSE06.", "The free path is searched twice, the second time harder, and the lower sound one is kept. ", "Our DFT code warns that the Berry phases' mesh is coarse, but 2×2×4 k-points changed 15 polarisations by 0.3% at most.", "Another quasi-random arrangement of the dopants changed 48 uniform barriers by 11% on average, and 37 meV per formula unit at most."], "doubts": ["Some of these results are doubtful; see the notes after them."], "starting_state": {"r²SCAN+rVV10": {"a_b_c_A": [5.274, 5.06, 5.083], "angles_deg": [91.5, 91.4, 91.2], "volume_per_cation_site_A3": 33.88, "by_element": {"Mg": {"coordination": 5.4, "bond_A": 2.121, "bader_charge_e": 1.77}, "Hf": {"coordination": 6.6, "bond_A": 2.137, "bader_charge_e": 2.73}, "O": {"coordination": 3.4, "bond_A": 2.137, "bader_charge_e": -1.37}}, "mean_anion_shifts_from_fluorite_A": {"tetragonal_along_a": 0.352, "polar_along_c": 0.252, "antipolar_along_c": 0.258}, "mean_stress_in_the_plane_GPa": 7.0}, "gap_eV": {"r²SCAN+rVV10": 4.2, "HSE06": 5.37}}, "uniform_reversal": {"by the tetragonal structure": {"motion": "The threefold oxygens go back through their fluorite sites, and the same layers end polar.", "barrier_meV_per_formula_unit": {"r²SCAN+rVV10": 50.6, "r²SCAN": 48.9, "PBEsol": 46.5, "LDA": 47.1, "HSE06": 49.6}, "polarisation_uC_per_cm2": {"r²SCAN+rVV10": 45.1, "r²SCAN": 42.7, "PBEsol": 45.5, "LDA": 48.0}, "steepest_slope_as_a_field_there_and_back_MV_per_cm": {"r²SCAN+rVV10": [13.6, 10.0], "r²SCAN": [13.3, 10.9], "PBEsol": [12.8, 10.0], "LDA": [13.3, 11.0]}, "reversed_state's_energy_meV_per_formula_unit": {"r²SCAN+rVV10": 6.8, "r²SCAN": 6.8, "PBEsol": 5.7, "LDA": 6.0}, "r²SCAN+rVV10": {"tetragonal_minimum": "a distorted one, in which only 22% of the Hf and Zr that could have eight bonds keep them", "polarisation_normal_to_the_film_uC_per_cm2": 25.7, "anions'_mean_travel_against_the_cations_A": 0.5, "effective_charge_of_an_anion_over_that_travel_e": -1.94, "images": {"charge_switched_uC_per_cm2": [0.0, 7.5, 16.8, 27.3, 35.1, 42.0, 46.2, 49.8, 55.1, 62.4, 72.9, 82.4, 90.1], "energy_meV_per_formula_unit": [0.0, 12.2, 37.8, 50.4, 44.3, 31.9, 24.7, 30.7, 38.8, 42.8, 35.5, 17.0, 6.8], "largest_force_left_eV_per_A": 0.04}}, "top": {"r²SCAN+rVV10": {"a_b_c_A": [5.223, 5.09, 5.069], "angles_deg": [91.3, 92.1, 91.5], "volume_per_cation_site_A3": 33.65, "by_element": {"Mg": {"coordination": 4.8, "bond_A": 2.072, "bader_charge_e": 1.77}, "Hf": {"coordination": 6.3, "bond_A": 2.124, "bader_charge_e": 2.73}, "O": {"coordination": 3.2, "bond_A": 2.124, "bader_charge_e": -1.37}}, "mean_anion_shifts_from_fluorite_A": {"tetragonal_along_a": 0.305, "polar_along_c": 0.093, "antipolar_along_c": 0.088}, "mean_stress_in_the_plane_GPa": 3.7}, "gap_eV": {"r²SCAN+rVV10": 4.69, "HSE06": 5.86}}}, "with the layers changing roles": {"motion": "The spacer layers turn polar as the polar ones turn into spacers. Halfway is the Pbcn structure, or the tetragonal one where the antipolar shift vanishes.", "barrier_meV_per_formula_unit": {"r²SCAN+rVV10": 64.6, "r²SCAN": 42.0, "PBEsol": 62.0, "LDA": 96.7, "HSE06": 36.0}, "HSE06_along_the_band": {"about": "The r²SCAN+rVV10 top is image 8, where the start is 0. HSE06 was run on each inner image whose r²SCAN+rVV10 energy over the start is positive and exceeds 80% of HSE06's at that top, and its highest counts as its top. Its own path wasn't relaxed.", "energy_by_image_meV_per_formula_unit": {"2": 18.9, "3": 31.2, "4": 28.6, "5": 22.1, "6": 15.9, "7": 23.9, "8": 32.7, "9": 36.0, "10": 27.5}}, "another_way": "In r²SCAN+rVV10 this band keeps an antipolar shift halfway, as the Pbcn structure does. A second band to the same state, begun by the tetragonal structure, has a barrier of 57.0 meV per formula unit. So this route's other values aren't for the lowest way to that state.", "polarisation_uC_per_cm2": {"r²SCAN+rVV10": 45.8, "r²SCAN": 43.2, "PBEsol": 46.2, "LDA": 49.0}, "steepest_slope_as_a_field_there_and_back_MV_per_cm": {"r²SCAN+rVV10": [13.7, 11.9], "r²SCAN": [10.3, 8.4], "PBEsol": [14.0, 11.8], "LDA": [17.6, 15.5]}, "reversed_state's_energy_meV_per_formula_unit": {"r²SCAN+rVV10": 11.5, "r²SCAN": 11.1, "PBEsol": 12.2, "LDA": 14.0}, "antipolar_shift_near_halfway_A": {"r²SCAN+rVV10": 0.34, "r²SCAN": 0.35, "PBEsol": 0.34, "LDA": 0.3}, "r²SCAN+rVV10": {"polarisation_normal_to_the_film_uC_per_cm2": 26.1, "anions'_mean_travel_against_the_cations_A": 0.507, "effective_charge_of_an_anion_over_that_travel_e": -1.94, "images": {"charge_switched_uC_per_cm2": [0.0, 7.2, 15.4, 24.4, 34.4, 39.9, 46.3, 52.8, 59.0, 67.6, 76.0, 84.1, 91.5], "energy_meV_per_formula_unit": [0.0, 9.4, 32.1, 53.8, 62.2, 61.1, 59.8, 62.3, 64.7, 58.1, 40.5, 20.7, 11.5], "largest_force_left_eV_per_A": 0.04}}, "top": {"r²SCAN+rVV10": {"a_b_c_A": [5.466, 5.015, 5.15], "angles_deg": [91.2, 88.5, 89.5], "volume_per_cation_site_A3": 35.27, "by_element": {"Mg": {"coordination": 4.9, "bond_A": 2.055, "bader_charge_e": 1.76}, "Hf": {"coordination": 5.8, "bond_A": 2.091, "bader_charge_e": 2.73}, "O": {"coordination": 2.9, "bond_A": 2.092, "bader_charge_e": -1.37}}, "mean_anion_shifts_from_fluorite_A": {"tetragonal_along_a": 0.462, "polar_along_c": -0.082, "antipolar_along_c": 0.299}, "mean_stress_in_the_plane_GPa": 3.0}, "gap_eV": {"r²SCAN+rVV10": 4.42, "HSE06": 5.62}}}, "across the cation planes": {"motion": "The threefold oxygens go on through a plane of cations, by the Pbcm structure. That moves charge the opposite way to the other two routes.", "barrier_meV_per_formula_unit": {"r²SCAN+rVV10": 169.7, "r²SCAN": 179.4, "PBEsol": 166.5, "LDA": 166.9, "HSE06": 193.4}, "polarisation_uC_per_cm2": {"r²SCAN+rVV10": 70.3, "r²SCAN": 71.9, "PBEsol": 69.9, "LDA": 69.3}, "steepest_slope_as_a_field_there_and_back_MV_per_cm": {"r²SCAN+rVV10": [18.9, 17.6], "r²SCAN": [19.3, 18.5], "PBEsol": [19.2, 18.1], "LDA": [20.8, 19.1]}, "reversed_state's_energy_meV_per_formula_unit": {"r²SCAN+rVV10": -1.7, "r²SCAN": -2.5, "PBEsol": -1.9, "LDA": -1.4}, "r²SCAN+rVV10": {"polarisation_normal_to_the_film_uC_per_cm2": 40.0, "anions'_mean_travel_against_the_cations_A": 0.747, "effective_charge_of_an_anion_over_that_travel_e": -2.02, "images": {"charge_switched_uC_per_cm2": [0.0, 7.1, 17.1, 30.4, 47.5, 66.9, 87.8, 106.6, 121.6, 132.6, 140.5], "energy_meV_per_formula_unit": [0.0, 8.7, 42.1, 94.7, 147.2, 169.2, 147.9, 97.4, 42.9, 8.3, -1.7], "largest_force_left_eV_per_A": 0.03}}, "top": {"r²SCAN+rVV10": {"a_b_c_A": [5.301, 5.009, 5.034], "angles_deg": [92.6, 91.6, 91.5], "volume_per_cation_site_A3": 33.35, "by_element": {"Mg": {"coordination": 5.0, "bond_A": 2.067, "bader_charge_e": 1.77}, "Hf": {"coordination": 6.1, "bond_A": 2.124, "bader_charge_e": 2.72}, "O": {"coordination": 3.1, "bond_A": 2.112, "bader_charge_e": -1.36}}, "mean_anion_shifts_from_fluorite_A": {"tetragonal_along_a": 0.339, "polar_along_c": 0.602, "antipolar_along_c": 0.603}, "mean_stress_in_the_plane_GPa": 7.5}, "gap_eV": {"r²SCAN+rVV10": 4.05, "HSE06": 5.12}}}}, "easiest_uniform_route": {"r²SCAN+rVV10": "by the tetragonal structure", "r²SCAN": "with the layers changing roles", "PBEsol": "by the tetragonal structure", "LDA": "by the tetragonal structure", "HSE06": "with the layers changing roles", "note": "r²SCAN+rVV10 counts the second band with the layers changing roles. The other methods have only the first bands."}, "lowest_free_path_found": {"search": "PET-MAD relaxed 14 paths, towards 3 reversed states. The one that was kept, by its r²SCAN+rVV10 top, began as the route across the cation planes, taken by single rows of oxygen. It has 9 high summits in PET-MAD, of which r²SCAN+rVV10 refined 1. No path began from the second, lower band with the layers changing roles, which might have led to a lower one.", "barrier_meV_per_formula_unit": {"r²SCAN+rVV10": 29.4, "r²SCAN": 27.5, "PBEsol": 22.6, "LDA": 25.8, "HSE06": 33.5}, "PET-MAD": {"deepest_well_on_the_way_under_both_polar_states_meV_per_formula_unit": 43}, "r²SCAN+rVV10": {"barrier_eV_per_cell": 0.94, "barrier_over_the_lowest_uniform_one": 0.58, "rows_of_oxygen_at_the_top": {"under a fifth of the way": 0, "on their way": 5, "over four fifths of the way": 3}}, "top": {"r²SCAN+rVV10": {"a_b_c_A": [5.299, 5.011, 5.081], "angles_deg": [92.0, 91.1, 91.5], "volume_per_cation_site_A3": 33.7, "by_element": {"Mg": {"coordination": 5.6, "bond_A": 2.116, "bader_charge_e": 1.77}, "Hf": {"coordination": 6.6, "bond_A": 2.13, "bader_charge_e": 2.72}, "O": {"coordination": 3.4, "bond_A": 2.128, "bader_charge_e": -1.37}}, "mean_anion_shifts_from_fluorite_A": {"tetragonal_along_a": 0.286, "polar_along_c": 0.752, "antipolar_along_c": 0.746}, "mean_stress_in_the_plane_GPa": 3.6}, "gap_eV": {"r²SCAN+rVV10": 4.46, "HSE06": 5.62}}}, "changes": {"from": "HfO2 with Mg on 3.12% of the cation sites and compensating vacancies on 1.56% of the O sites, as a (111) film at 0% biaxial strain", "the barrier to uniform reversal by the tetragonal structure, in meV per formula unit": {"r²SCAN+rVV10": -17.1, "r²SCAN": -17.2, "PBEsol": -16.0, "LDA": -15.6, "HSE06": -13.2, "methods_agree_on_the_sign": "yes"}, "the barrier to uniform reversal with the layers changing roles, in meV per formula unit": {"r²SCAN+rVV10": -23.3, "r²SCAN": -23.3, "PBEsol": -18.7, "HSE06": -20.6, "methods_agree_on_the_sign": "yes among these, but there is no value in LDA", "note": "The other case's record lists a doubt on this."}, "the barrier to uniform reversal across the cation planes, in meV per formula unit": {"r²SCAN+rVV10": 7.6, "r²SCAN": 6.4, "PBEsol": 3.9, "LDA": 5.7, "HSE06": 6.4, "methods_agree_on_the_sign": "yes"}, "the barrier on the lowest free path found, in meV per formula unit": {"r²SCAN+rVV10": -16.9, "r²SCAN": -12.5, "PBEsol": -15.4, "LDA": -19.9, "HSE06": -2.6, "methods_agree_on_the_sign": "yes"}, "the polarisation that reverses by the tetragonal structure, in μC/cm²": {"r²SCAN+rVV10": -5.0, "r²SCAN": -5.5, "PBEsol": -4.9, "LDA": -4.6, "methods_agree_on_the_sign": "yes"}, "the polarisation that reverses across the cation planes, in μC/cm²": {"r²SCAN+rVV10": 3.4, "r²SCAN": 3.9, "PBEsol": 3.3, "LDA": 3.0, "methods_agree_on_the_sign": "yes"}}, "r²SCAN+rVV10_structure_at_the_top_by_the_tetragonal_structure": {"cell_A": [[10.445, -0.055, -0.175], [-0.209, 10.176, -0.175], [-0.209, -0.055, 10.136]], "fractional_positions": {"Mg": "0.0082 0.0320 0.0336", "Hf": "0.0154 0.0104 0.5103; 0.9968 0.2530 0.2641; 0.9967 0.2487 0.7760; 0.9934 0.5152 0.0255; 0.0129 0.5058 0.5036; 0.9963 0.7641 0.2644; 0.0090 0.7317 0.7547; 0.2408 0.9976 0.2502; 0.2298 0.9849 0.7671; 0.2591 0.2265 0.9985; 0.2606 0.2457 0.5054; 0.2422 0.4978 0.2533; 0.2331 0.4822 0.7649; 0.2578 0.7312 0.9986; 0.2597 0.7515 0.5055; 0.5113 0.0041 0.0002; 0.5070 0.0057 0.5103; 0.4851 0.2466 0.2575; 0.5016 0.2535 0.7596; 0.5049 0.4988 0.0056; 0.5059 0.5052 0.5129; 0.4856 0.7457 0.2577; 0.5029 0.7498 0.7570; 0.7403 0.0074 0.2575; 0.7507 0.0070 0.7547; 0.7581 0.2437 0.0116; 0.7570 0.2465 0.5053; 0.7371 0.5025 0.2667; 0.7519 0.4984 0.7628; 0.7406 0.7444 0.0241; 0.7547 0.7512 0.5122", "O": "0.1480 0.1469 0.1422; 0.1032 0.1409 0.3899; 0.1640 0.1215 0.6333; 0.1107 0.1124 0.8845; 0.0775 0.4009 0.1614; 0.1612 0.3937 0.4045; 0.0840 0.3777 0.6501; 0.1521 0.3590 0.8963; 0.1426 0.6381 0.1322; 0.1016 0.6398 0.3851; 0.1547 0.6293 0.6376; 0.1031 0.6033 0.8831; 0.0794 0.9034 0.1631; 0.1619 0.8945 0.4047; 0.0907 0.8763 0.6467; 0.1391 0.8531 0.8934; 0.3953 0.1099 0.1245; 0.3508 0.1255 0.3740; 0.4145 0.1473 0.6139; 0.3631 0.1082 0.8719; 0.3292 0.3560 0.1476; 0.4074 0.3715 0.3940; 0.3444 0.3834 0.6416; 0.4024 0.3575 0.8978; 0.3914 0.6118 0.1261; 0.3488 0.6275 0.3742; 0.4085 0.6435 0.6167; 0.3558 0.6103 0.8726; 0.3297 0.8546 0.1461; 0.4088 0.8709 0.3920; 0.3471 0.8865 0.6406; 0.4065 0.8579 0.8970; 0.6423 0.1327 0.1324; 0.6019 0.1342 0.3817; 0.6560 0.1316 0.6332; 0.6098 0.1327 0.8810; 0.5794 0.3891 0.1575; 0.6590 0.3901 0.4106; 0.5915 0.3971 0.6596; 0.6573 0.3880 0.9080; 0.6380 0.6300 0.1435; 0.5993 0.6374 0.3905; 0.6578 0.6341 0.6434; 0.6024 0.6331 0.8907; 0.5843 0.8837 0.1491; 0.6639 0.8925 0.4073; 0.5961 0.8899 0.6530; 0.6743 0.8915 0.9068; 0.8871 0.1301 0.1488; 0.8550 0.1110 0.3988; 0.9094 0.1021 0.6514; 0.8599 0.1176 0.8960; 0.8329 0.3752 0.1530; 0.9073 0.3602 0.4081; 0.8317 0.3428 0.6685; 0.9035 0.3764 0.9041; 0.8871 0.6272 0.1479; 0.8495 0.6135 0.4024; 0.9063 0.5910 0.6502; 0.8604 0.6532 0.8948; 0.8359 0.8710 0.1503; 0.9107 0.8595 0.4142; 0.8454 0.8455 0.6826"}}, "notes_on_the_results": {"doubts": ["In PET-MAD the free path passes through a structure 43 meV per formula unit below both polar states. The barrier that is given counts from the start, and the climb out of that structure is larger."]}, "run_times": ["tighter r²SCAN+rVV10 relaxations of the phases in our DFT code, 6 runs (95 atoms): 55 to 226 s each on 8 vCPUs (AMD EPYC, Intel Xeon).", "one route's r²SCAN+rVV10 relaxations and elastic bands in our DFT code, with starts and steps from PET-MAD, 5 runs (95 atoms): 683 to 1,154 s each on 8 vCPUs (AMD EPYC, Intel Xeon).", "a search for paths with PET-MAD, and its r²SCAN+rVV10 saddles in our DFT code, 2 runs (95 atoms): 1,446 to 1,668 s each on 16 vCPUs (AMD EPYC, Intel Xeon).", "r²SCAN+rVV10 single points in our DFT code, with a search for lower electronic states and Bader charges (95 atoms): 1,802 s on 8 vCPUs (AMD EPYC).", "the phases, bands and saddle relaxed again in r²SCAN, in our DFT code, with steps from PET-MAD (95 atoms): 3,082 s on 8 vCPUs (Intel Xeon).", "tighter r²SCAN relaxations of the phases in our DFT code (95 atoms): 381 s on 8 vCPUs (Intel Xeon).", "r²SCAN single points in our DFT code, with a search for lower electronic states (95 atoms): 3,366 s on 8 vCPUs (Intel Xeon).", "the phases, bands and saddle relaxed again in PBEsol, in our DFT code, with steps from PET-MAD (95 atoms): 2,184 s on 8 vCPUs (Intel Xeon).", "tighter PBEsol relaxations of the phases in our DFT code (95 atoms): 201 s on 8 vCPUs (AMD EPYC).", "PBEsol single points in our DFT code, with a search for lower electronic states (95 atoms): 512 s on 8 vCPUs (Intel Xeon).", "the phases, bands and saddle relaxed again in LDA, in our DFT code, with steps from PET-MAD (95 atoms): 1,716 s on 8 vCPUs (AMD EPYC).", "tighter LDA relaxations of the phases in our DFT code (95 atoms): 340 s on 8 vCPUs (Intel Xeon).", "LDA single points in our DFT code, with a search for lower electronic states (95 atoms): 195 s on 8 vCPUs (AMD EPYC).", "HSE06 single points in our DFT code, with a search for lower electronic states (95 atoms): 5,106 s on 16 vCPUs (Intel Xeon).", "r²SCAN+rVV10 single points in our DFT code, with a search for lower electronic states and Berry phases (95 atoms): 2,683 s on 8 vCPUs (AMD EPYC).", "r²SCAN single points in our DFT code, with a search for lower electronic states and Berry phases (95 atoms): 3,710 s on 8 vCPUs (Intel Xeon).", "PBEsol single points in our DFT code, with a search for lower electronic states and Berry phases (95 atoms): 964 s on 8 vCPUs (Intel Xeon).", "LDA single points in our DFT code, with a search for lower electronic states and Berry phases (95 atoms): 1,458 s on 8 vCPUs (Intel Xeon).", "r²SCAN+rVV10 single points in our DFT code, with a search for lower electronic states (95 atoms): 485 s on 8 vCPUs (Intel Xeon).", "HSE06 single points in our DFT code, with a search for lower electronic states (95 atoms): 87 s on one H100."]}